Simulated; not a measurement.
{"formula": "Mg5Zn6", "space_group": "Cmmm", "property": "optical response and colour of a metal", "method": {"name": "r²SCAN", "program": "dft", "known_error": "In our tests on 21 metals, its reflectance near 633 nm missed the measured one by 4 percentage points in the median, but by 19 to 28 in copper, TiN and AuAl₂, and in an earlier test by 38 in VN."}, "notes": ["The spectrum is that of independent particles, without local fields or spin–orbit coupling. The free electrons' damping isn't calculated, but taken as 0.1 eV. The transitions between bands are smeared by 0.1 eV, and their lifetimes, which would smooth peaks and dips, are left out.", "A reflectance is a flat surface's at normal incidence, and the colour is that of its mirror reflection in daylight. They and ε are means over polarisations. The film is free-standing and has that mean ε, and the sunlight is AM1.5G. The sphere is far smaller than the wavelength, and a value for a range is a mean over photon energy.", "The lowest plasmon is taken as the first energy at which ε₁ rises through zero with an ε₂ under 2, or under 5 if that zero is sharp. The strongest peak of energy loss can lie far higher. Over 8 eV ε₁ often grazes zero, so the plasmon can be many eV wide, and another zero could have counted. Its energy hasn't been tested against measurement."], "structure": {"cell": {"a": 4.338, "b": 28.364, "c": 3.113}, "sites": [["Mg", "2a", 0, 0, 0], ["Mg", "4i", 0, 0.373, 0], ["Mg", "4j", 0, 0.1897, 0.5], ["Zn", "4i", 0, 0.2742, 0], ["Zn", "4j", 0, 0.0896, 0.5], ["Zn", "4j", 0, 0.4565, 0.5]], "relaxed_in": "r²SCAN", "starting_structure": "a calculated one from the Alexandria database"}, "values": {"unscreened_plasma_energy_of_free_electrons_eV": 6.82, "least_unscreened_plasma_energy_over_polarisations_eV": 5.5, "polarisation_of_plasmon_and_onset": "along c", "lowest_plasmon_eV": 11.76, "interband_onset_eV": null, "reflectance_percent": {"450 nm": 83, "550 nm": 81, "633 nm": 77, "650 nm": 77}, "permittivity_at_633_nm": {"ε1": -23, "ε2": 34}, "interband_ε2": {"0.5 eV": 112, "0.75 eV": 55, "1 eV": 34, "1.25 eV": 28, "1.5 eV": 33, "2 eV": 33, "3 eV": 7.7, "5 eV": 1.6}, "plasmonic_quality_−ε1/ε2_at_633_nm": 0.69, "colour_CIELAB": {"L*": 92, "a*": -1, "b*": -2, "C*": 2}, "sunlight_absorbed_by_an_opaque_piece_percent": 20, "daylight_through_a_10_nm_film_percent": 11, "width_of_hyperbolic_range_eV": 0.0, "absorption_of_a_small_sphere_in_water_um2_per_um3": {"400 to 700 nm": 6.4, "700 to 1350 nm": 2.6}, "mean_interband_ε2_from_800_to_2500_nm": 46}, "ground_state": {"method": "r²SCAN", "program": "dft", "energy_above_hull_meV_per_atom": 39, "magnetic_order": "none"}, "notes_on_the_results": {"notes": ["The free electrons' plasma energy is 6.82 eV (7.4 along a, 5.5 along b and 7.4 along c). The plasmon is given for light polarised along c, where the crystal conducts best. With the transitions between bands, the lowest plasmon lies at 11.76 eV, where that polarisation's ε₁ rises through zero and ε₂, with the free electrons' part, is 0.39.", "Up to 8 eV, the mean ε₂ of the transitions between bands has a local peak of 41 at 1.7 eV. For light polarised along c, the ε₂ of the transitions between bands is already over 1 at 0.3 eV, the lowest energy that is looked at, so no onset is given. A clear window, in which it stays under 1 just above the plasmon, is looked for only where the plasmon lies under 5 eV.", "At 633 nm, by axis, ε is −6.1 + 39i along a, −37 + 51i along b and −28 + 13i along c. Depending on the polarisation, it reflects 66% along a, 80% along b and 86% along c, a contrast of 19 points by the unrounded values.", "The absorption of a small sphere of it in water has no strong, clear peak between 0.5 and 5 eV, but rises to 127 μm² per μm³ by 5 eV. The sphere's plasmon needs ε₁ near −3.5 and a small ε₂.", "From 1.21 eV to 1.66 eV, ε₁ is negative for one polarisation and positive for another. But to count as hyperbolic it has to be larger in size than ε₂ in both, and no such range is 0.05 eV wide. Within that stretch it comes nearest at 1.44 eV, where ε is −11 + 23i along a, 17 + 47i along b and −48 + 25i along c."]}, "run_times": {"this_property": ["r²SCAN single point with independent-particle optics (11 atoms, 320 k-points, 160-point k-mesh for the optics, 122 bands, k·p interpolation between the k-points): 2.3 min on 4 vCPUs (AMD EPYC)."]}}